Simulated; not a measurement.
{"formula": "Sc4NiPt3", "space_group": "Pmmm", "property": "optical response and colour of a metal", "method": {"name": "r²SCAN", "program": "dft", "known_error": "In our tests on 21 metals, its reflectance near 633 nm missed the measured one by 4 percentage points in the median, but by 19 to 28 in copper, TiN and AuAl₂, and in an earlier test by 38 in VN."}, "notes": ["The spectrum is that of independent particles, without local fields or spin–orbit coupling. The free electrons' damping isn't calculated, but taken as 0.1 eV. The transitions between bands are smeared by 0.1 eV, and their lifetimes, which would smooth peaks and dips, are left out.", "A reflectance is a flat surface's at normal incidence, and the colour is that of its mirror reflection in daylight. They and ε are means over polarisations. The film is free-standing and has that mean ε, and the sunlight is AM1.5G. The sphere is far smaller than the wavelength, and a value for a range is a mean over photon energy. The dip is the lowest clear local minimum from 390 to 750 nm, and its place is only rough.", "The lowest plasmon is taken as the first energy at which ε₁ rises through zero with an ε₂ under 2, or under 5 if that zero is sharp. The strongest peak of energy loss can lie far higher. Over 8 eV ε₁ often grazes zero, so the plasmon can be many eV wide, and another zero could have counted. Its energy hasn't been tested against measurement."], "caution": "The crystal's structure or ground state is in some doubt; see the notes after the results.", "structure": {"cell": {"a": 3.27, "b": 4.593, "c": 9.179}, "sites": [["Sc", "1a", 0, 0, 0], ["Sc", "1c", 0, 0, 0.5], ["Sc", "2r", 0, 0.5, 0.2426], ["Ni", "1f", 0.5, 0.5, 0], ["Pt", "1h", 0.5, 0.5, 0.5], ["Pt", "2s", 0.5, 0, 0.2478]], "relaxed_in": "r²SCAN", "starting_structure": "a calculated one from the Alexandria database"}, "values": {"unscreened_plasma_energy_of_free_electrons_eV": 6.44, "least_unscreened_plasma_energy_over_polarisations_eV": 6.21, "polarisation_of_plasmon_and_onset": "none, as they are those of the mean ε", "lowest_plasmon_eV": 12.61, "interband_onset_eV": null, "reflectance_percent": {"450 nm": 23, "550 nm": 48, "633 nm": 56, "650 nm": 58}, "permittivity_at_633_nm": {"ε1": -5.3, "ε2": 7.8}, "dip_in_reflectance": {"wavelength_nm": 440, "reflectance_percent": 23}, "interband_ε2": {"0.5 eV": 24, "0.75 eV": 13, "1 eV": 13, "1.25 eV": 7.6, "1.5 eV": 7.0, "2 eV": 7.2, "3 eV": 5.5, "5 eV": 17}, "plasmonic_quality_−ε1/ε2_at_633_nm": 0.67, "colour_CIELAB": {"L*": 74, "a*": 0, "b*": 28, "C*": 28}, "sunlight_absorbed_by_an_opaque_piece_percent": 36, "daylight_through_a_10_nm_film_percent": 52, "width_of_hyperbolic_range_eV": 0.0, "absorption_of_a_small_sphere_in_water_um2_per_um3": {"400 to 700 nm": 29, "700 to 1350 nm": 6.5}, "mean_interband_ε2_from_800_to_2500_nm": 11}, "ground_state": {"method": "r²SCAN", "program": "dft", "energy_above_hull_meV_per_atom": 13, "magnetic_order": "none"}, "notes_on_the_results": {"notes": ["The free electrons' plasma energy is 6.44 eV (6.8 along a, 6.3 along b and 6.2 along c). The mean ε₁ first rises through zero at 2.55 eV, but with an ε₂ of 4.9 that is too damped to count as a plasmon. With such a loss a zero counts only if its width is under a fifth of its energy, and this one's width is 0.96 eV. The lowest zero that is sharp, or has little loss, is the plasmon at 12.61 eV.", "Up to 8 eV, the mean ε₂ of the transitions between bands has a local peak of 17 at 5.0 eV. It is already over 1 at 0.3 eV, the lowest energy that is looked at, so no onset is given. A clear window, in which it stays under 1 just above the plasmon, is looked for only where the plasmon lies under 5 eV.", "At 633 nm, depending on the polarisation, it reflects 60% along a, 54% along b and 55% along c, a contrast of 6 points.", "Between 0.5 and 5 eV, a small sphere of it in water absorbs with its most prominent peak at 2.41 eV, where its cross-section for each volume is 42 μm² per μm³ and ε is −2.5 + 5.0i for the polarisation that absorbs most. The sphere's plasmon needs ε₁ near −3.5 and a small ε₂.", "From 2.50 eV to 2.62 eV, ε₁ is negative for one polarisation and positive for another. But to count as hyperbolic it has to be larger in size than ε₂ in both, and no such range is 0.05 eV wide. Within that stretch it comes nearest at 2.57 eV, where ε is −0.62 + 4.2i along a, 0.63 + 4.8i along b and 0.63 + 5.6i along c.", "The remaining notes are on the crystal's structure and ground state.", "Another structure of this formula, one built by analogy with a form of LiSc₄Pt₃, in space group I4/mmm, lies 10 meV per atom below the crystal."]}, "run_times": {"this_property": ["r²SCAN single point with independent-particle optics (8 atoms, 420 k-points, 82 empty bands, k·p interpolation between the k-points): 50 min on 4 vCPUs (AMD EPYC)."]}}